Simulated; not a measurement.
{"formula": "Y2NiCu3Al4", "space_group": "P-4m2", "property": "Bader charges", "method": {"name": "r²SCAN, with Bader's analysis of the density", "program": "our DFT code", "known_error": "In our tests on over 100 crystals, our DFT code's and VASP's mean charges of an element differed by 0.01 e in the median, and by about 0.3 e at most, in perchlorates, where our DFT code's match a calculation with all the electrons."}, "notes": ["Sites are numbered by element in the order of the structure's list, and are given only where an element's atoms differ by 0.05 e or more.", "A Bader charge is not an oxidation state: in a salt it's usually smaller, and in an alloy it also counts how the atoms share the space.", "Our own script averages the atoms' charges, and gives any maximum of the density on a bond between two like atoms of a non-metal or metalloid to those atoms.", "Electrons between the atoms, as in an electride, count as an atom's unless the density has a maximum there."], "values": {"mean_charges_e": {"Y": 1.71, "Ni": -1.77, "Cu": -2.1, "Al": 1.17}, "charges_of_unlike_sites_e": {"Cu1": -1.53, "Cu2": -2.39, "Al1": 1.14, "Al2": 1.12, "Al3": 1.2}, "mean_basin_volumes_Å3": {"Y": 15.8, "Ni": 21.6, "Cu": 24.1, "Al": 10.8}}, "structure": {"cell": {"a": 4.114, "c": 9.978}, "sites": [["Y", "2g", 0, 0.5, 0.2431], ["Ni", "1a", 0, 0, 0], ["Cu", "1b", 0.5, 0.5, 0], ["Cu", "2g", 0, 0.5, 0.6368], ["Al", "1c", 0.5, 0.5, 0.5], ["Al", "1d", 0, 0, 0.5], ["Al", "2g", 0, 0.5, 0.8786]], "relaxed_in": "r²SCAN", "starting_structure": "a calculated one from the Alexandria database"}, "ground_state": {"method": "r²SCAN", "program": "our DFT code", "energy_above_hull_meV_per_atom": 62, "magnetic_order": "none"}, "run_times": {"this_property": ["Our DFT code, r²SCAN single point with Bader charges (10 atoms, 576 k-points): 74 s on 4 vCPUs (Intel Xeon)."]}}